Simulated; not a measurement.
{"formula": "GaIrSe3", "space_group": "Pnma", "property": "electric field gradients and quadrupole couplings", "method": {"name": "r²SCAN", "program": "dft", "known_error": "These runs use's own PAW data, which differ from the ground state's."}, "notes": ["The gradients are for atoms at rest. Vzz is the tensor's principal value of largest size. A coupling is the size of eQVzz/h, for the isotope's tabulated quadrupole moment Q (Stone, IAEA, INDC(NDS)-0833, 2021). A site's number counts its element's sites in the structure's order.", "Spin–orbit coupling is left out, which can move the gradients at and beside Ir. In our tests it moved some heavy elements' by next to nothing, and Bi's in Bi₂Se₃ by over half.", "The remaining notes are on the crystal's structure and ground state.", "The gap in r²SCAN is typically 20 to 30% too narrow, by our tests."], "structure": {"cell": {"a": 10.218, "b": 3.805, "c": 12.641}, "sites": [["Ga", "4c", 0.2481, 0.25, 0.2077], ["Ir", "4c", 0.4035, 0.25, 0.8945], ["Se", "4c", 0.2605, 0.25, 0.3979], ["Se", "4c", 0.3981, 0.25, 0.6947], ["Se", "4c", 0.4392, 0.25, 0.0905]], "relaxed_in": "r²SCAN", "starting_structure": "a guess, made by putting other elements into another crystal's structure, and relaxing or resizing it with learned potentials"}, "values": {"sites": {"Ga": {"Vzz_1e21_V_per_m2": 1.84, "asymmetry": 0.72, "isotope": "69Ga", "quadrupole_coupling_size_MHz": 7.59, "highest_NQR_line_MHz": 4.11}, "Ir": {"Vzz_1e21_V_per_m2": 8.52, "asymmetry": 0.24, "Vzz_axis": "at 64° to its shortest bond (to Se)", "isotope": "191Ir", "quadrupole_coupling_size_MHz": 168, "highest_NQR_line_MHz": 84.8}, "Se1": {"Vzz_1e21_V_per_m2": -12.3, "asymmetry": 0.02}, "Se2": {"Vzz_1e21_V_per_m2": -10.3, "asymmetry": 0.08}, "Se3": {"Vzz_1e21_V_per_m2": 8.32, "asymmetry": 0.2}}}, "ground_state": {"method": "r²SCAN", "program": "dft", "energy_above_hull_meV_per_atom": 0, "magnetic_order": "none"}, "notes_on_the_results": {"notes": ["By Löwdin's projections in the DFT code, Ir's d orbitals hold 7.93 electrons, and dxy + dx²−y² − (dxz + dyz)/2 − dz² is −0.03, with z along the axis of Vzz. These counts move charge from anions to cations, so they compare only between sites with like neighbours, and to about 0.03 electron. A positive imbalance makes Vzz more positive, but uneven p orbitals, which aren't counted, often outweigh it.", "The gradient at Ir is less sure than the known error says."]}, "run_times": {"this_property": ["r²SCAN single point with electric field gradients (20 atoms, 84 k-points): 95 s on 4 vCPUs (Intel Xeon).", "r²SCAN single point (20 atoms, 84 k-points): 62 s on 4 vCPUs (AMD EPYC).", "Together these used 10 vCPU-minutes."]}}